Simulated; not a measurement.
{"formula": "MgZnSn2As4", "space_group": "I-4", "property": "point defect", "of": {"defect": "Al on Zn's site"}, "method": {"name": "r²SCAN+rVV10 supercell at one k-point, searched from several starting structures in PBEsol, corrected for its size, and set against HSE06's band edges", "program": "VASP 6.6.1, with our DFT code for the band edges and the permittivity, and pydefect 0.10.1 for the correction", "known_error": "Twenty donors' levels were 0.15 eV from measured ones on average, but the seven deeper than 0.1 eV were 0.4 off and the worst 1.4; formation energies were 0.5 eV off for Schottky and Frenkel pairs, nearly all in halides, and a like calculation of neutral oxygen vacancies was 0.8 eV off."}, "notes": ["Charges from +1 to −1 were calculated, in a supercell of 48 atoms whose images lie 11.1 Å apart. There, at one mean-value k-point, away from Γ, VASP relaxed eight defect structures with PBEsol, and then, with r²SCAN+rVV10, the best at each charge that the defect held. A relaxation stops, often at its first step in the second functional, once it is predicted to gain under 4 meV more in the first or 8 meV in the second, and that gain is counted. One that runs out of steps may have up to 50 meV left. The size correction (after Kumagai and Oba) uses a static permittivity of 13.6 to 14.1 by axis.", "Only the nearest neighbours are listed, so longer bonds may be left out."], "caution": "Some of these results are doubtful; see the notes after them.", "structure": {"cell": {"a": 5.942, "c": 11.848}, "sites": [["Mg", "2a", 0, 0, 0], ["Zn", "2c", 0, 0.5, 0.25], ["Sn", "2b", 0, 0, 0.5], ["Sn", "2d", 0, 0.5, 0.75], ["As", "8g", 0.2376, 0.2593, 0.1288]], "relaxed_in": "r²SCAN+rVV10", "starting_structure": "a calculated one from the Open Quantum Materials Database"}, "values": {"host_band_gap_eV": 0.97, "stable_charges": [1, 0], "transition_levels": [{"charges": "+1/0", "above_valence_band_eV": 0.97, "below_conduction_band_eV": 0.01, "kind": "shallow donor"}], "formation_energy_with_fermi_level_at_valence_band_top_eV": {"+1": -0.52, "0": 0.45}, "formation_energy_with_fermi_level_in_mid_gap_eV": -0.03, "growth_for_these_energies": {"favours_the_defect": "most", "chemical_potentials_from_elements_at_0_K_eV": {"Al": -1.04, "Zn": -0.64}, "in_equilibrium_with": ["the phases into which the crystal would decompose, in its place", "solid MgSnAs₂ from the Materials Project", "solid AlAs from the Materials Project", "solid SnAs from the Materials Project"]}}, "ground_state": {"method": "r²SCAN+rVV10", "program": "our DFT code", "energy_above_hull_meV_per_atom": 8, "magnetic_order": "none"}, "notes_on_the_results": {"notes": ["Aligned by the mean electrostatic potential, HSE06's valence-band top lies 0.18 eV below r²SCAN+rVV10's, and its conduction-band bottom 0.17 eV above r²SCAN+rVV10's, whose gap is 0.62 eV with the supercell's settings. These values leave out spin–orbit coupling, which narrows the ground state's gap by 0.08 eV. Unless it is said below, a deep level stays put while those edges move, so its depth changes by that edge's shift.", "The level (+1/0) is shallow: no deeper state of its electron was found by a search that began in PBEsol, and a hydrogen-like model with a calculated band mass of 0.081 free-electron masses binds it by under 0.01 eV.", "At a charge of +1, it has 4 As at 2.49 Å, where Zn had 4 As at 2.47 Å.", "These energies put the crystal 8 meV per atom above its competing phases of other formulas, which is within the functional's error, so it is taken as level with them, which narrows the chemical potentials' range or fixes them.", "At a charge of −1 the extra electrons spread widely from each of the search's usual starting structures that settled in PBEsol, whose conduction band lies too low. So three distorted starting structures were relaxed again at a k-point where that band lies 0.18 eV higher. None gave a settled structure with those electrons localised in the gap. A DX centre isn't ruled out.", "With the Fermi level at the valence-band top, the formation energy is 2.77 eV at a charge of −1. By these runs that charge is never stable, and in a larger cell the defect may not keep it.", "With the Fermi level less than 0.52 eV above the valence-band top its energy is below zero, so it would form until it had pushed the Fermi level back.", "The remaining notes are on the crystal's structure and ground state.", "At its size, the gap in r²SCAN+rVV10 is typically 20 to 40% too narrow, by our tests, and can be under half the real one."]}, "run_times": {"this_property": ["Our DFT code, r²SCAN single point, 2 runs (8 atoms): 8 s (4×4×4 k-mesh) and 13 s (200 k-points) on 4 vCPUs.", "Our DFT code, r²SCAN single point with band energies, 3 runs (8 atoms): from 9 s (5×5×5 k-mesh, bands at 4 k-points) to 29 s (128 k-points, bands at 97 k-points) on 4 vCPUs (AMD EPYC), summing to 49 s.", "Our DFT code, HSE06 single point with band energies (8 atoms, 75 k-points, bands at 1 k-point): 51 s on 16 vCPUs (AMD EPYC).", "Our DFT code, r²SCAN DFPT Γ-point phonons, permittivity and Born charges with their ground state (8 atoms, 200 k-points, further k-points of its own for the field's response): 2.3 min on 16 vCPUs (AMD EPYC).", "pydefect, finite-size charge corrections, 13 runs: 2 to 3 s each on 4 vCPUs, summing to 30 s.", "Its runs, timed or not, include those on the perfect crystal, and any on an element, but not those behind its hull of competing phases."]}}